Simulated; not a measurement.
{"formula": "Y2Ir2Ag", "space_group": "Immm", "property": "Bader charges", "method": {"name": "r²SCAN, with Bader's analysis of the density", "program": "our DFT code", "known_error": "In our tests on over 100 crystals, our DFT code's and VASP's mean charges of an element differed by 0.01 e in the median, and by about 0.3 e at most, in perchlorates, where our DFT code's match a calculation with all the electrons."}, "notes": ["A Bader charge is not an oxidation state: in a salt it's usually smaller, and in an alloy it also counts how the atoms share the space.", "Our own script averages the atoms' charges, and gives any maximum of the density on a bond between two like atoms of a non-metal or metalloid to those atoms.", "Electrons between the atoms, as in an electride, count as an atom's unless the density has a maximum there.", "The values leave out spin–orbit coupling."], "structure": {"cell": {"a": 4.428, "b": 5.823, "c": 8.043}, "sites": [["Y", "4i", 0, 0, 0.2902], ["Ir", "4g", 0, 0.286, 0], ["Ag", "2b", 0, 0.5, 0.5]], "relaxed_in": "r²SCAN", "starting_structure": "a calculated one from the Alexandria database"}, "values": {"mean_charges_e": {"Y": 1.72, "Ir": -1.5, "Ag": -0.44}, "mean_basin_volumes_Å3": {"Y": 15.1, "Ir": 26.2, "Ag": 21.1}}, "ground_state": {"method": "r²SCAN", "program": "our DFT code", "energy_above_hull_meV_per_atom": 26, "magnetic_order": "none"}, "run_times": {"this_property": ["Our DFT code, r²SCAN single point with Bader charges (5 atoms, 864 k-points): 18 s on 4 vCPUs (AMD EPYC)."]}}